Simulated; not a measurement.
{"formula": "Cu2HgGeSe2S2", "space_group": "C2", "property": "band gap under pressure", "method": {"name": "r²SCAN, from cells of slightly less and more volume with the shape and atoms relaxed, at 0 K", "program": "dft", "known_error": "In our tests of r²SCAN on nine mostly stiff crystals without moments, the gap's dE/d ln V was on average 1.0 eV from the measured one and its dE/dP 7 meV per GPa, though a soft crystal's error per GPa can be many times that."}, "notes": ["The remaining notes are on the crystal's structure and ground state.", "The ground state's two gaps alone don't show whether spin–orbit coupling has inverted the bands.", "r²SCAN puts Cu's and Ag's filled d levels too high, so such a compound's gap is typically 0.6 to 1.1 eV too narrow, and can close."], "caution": "Some of these results are doubtful; see the notes after them.", "structure": {"cell": {"a": 12.11, "b": 5.64, "c": 5.656, "beta": 117.1}, "sites": [["Cu", "4c", 0.2505, 0, 0.2803], ["Hg", "2a", 0, 0.5024, 0], ["Ge", "2b", 0, 0.0176, 0.5], ["Se", "4c", 0.1398, 0.7805, 0.8652], ["S", "4c", 0.1323, 0.234, 0.4036]], "relaxed_in": "r²SCAN", "starting_structure": "a calculated one from the Open Quantum Materials Database"}, "values": {"gap_slope_with_pressure_meV_per_GPa": null, "gap_slope_with_log_volume_eV": null, "least_direct_gap_slope_with_log_volume_eV": null, "hydrostatic_bulk_modulus_GPa": 69.3}, "ground_state": {"method": "r²SCAN", "program": "dft", "energy_above_hull_meV_per_atom": 19, "band_gap_eV": 0.06, "band_gap_with_spin_orbit_eV": 0.05, "magnetic_order": "none"}, "notes_on_the_results": {"notes": ["With 1% less and more volume (steps of 0.01 in ln V), and the shape and atoms relaxed, the pressure changes by +0.71 and −0.67 GPa, which is a bulk modulus of 69.3 GPa. Each 1% of volume changes a by 0.35%, b by 0.30% and c by 0.32%, and the angles too.", "The r²SCAN gap falls under 0.05 eV, which counts as none, when stretched, so no slope is given. From the squeezed cell to the stretched one, the conduction bands begin 0.086, 0.060 and 0.035 eV above the top of the valence bands.", "Spin–orbit coupling may invert the bands, and these values, which leave it out, could then be far off."]}, "run_times": {"this_property": ["r²SCAN relaxation in a fixed cell, 7 runs (8 atoms, 560 k-points): from 13 s (1 step) to 41 s (5 steps) on 16 vCPUs (AMD EPYC), summing to 3.6 min.", "r²SCAN single point with band energies, 3 runs (8 atoms, 245 k-points): from 22 s to 34 s (both of those: bands at 320 k-points) on 16 vCPUs, summing to 80 s.", "Together these used 78 vCPU-minutes."]}}